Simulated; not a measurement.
{"formula": "K3LiV2Cl9", "space_group": "C2/m", "property": "altermagnetism and spin splitting", "method": {"name": "r²SCAN+U (U = 1 eV on V)", "program": "dft", "known_error": "Its classing of a given order agreed with a second analysis for all 137 antiferromagnets in our tests, so it is as sure as the calculated order and structure."}, "notes": ["The remaining notes are on the crystal's structure and ground state.", "r²SCAN+U can choose the wrong magnetic order, or give one to a crystal that really has none.", "With a U, an order of the d orbitals can distort a crystal far more than it really does."], "caution": "The crystal's structure or ground state is in some doubt; see the notes after the results.", "values": {"is_altermagnet": false, "largest_spin_moment_within_a_sphere_μB": 2.11}, "structure": {"cell": {"a": 12.119, "b": 6.934, "c": 8.56, "beta": 90.72}, "sites": [["K", "2a", 0, 0, 0], ["K", "4i", 0.3335, 0, 0.6509], ["Li", "2c", 0, 0, 0.5], ["V", "4i", 0.3332, 0, 0.17], ["Cl", "2b", 0, 0.5, 0], ["Cl", "4e", 0.25, 0.25, 0], ["Cl", "4i", 0.169, 0, 0.3262], ["Cl", "8j", 0.0853, 0.2546, 0.6729]], "relaxed_in": "r²SCAN+U (U = 1 eV on V)", "starting_structure": "a calculated one from the Alexandria database"}, "ground_state": {"method": "r²SCAN+U", "program": "dft", "energy_above_hull_meV_per_atom": 33, "magnetic_order": "antiferromagnetic"}, "notes_on_the_results": {"notes": ["In the calculated order, spins are parallel out to 4.94 Å, and opposed in all of the V–V pairs at 5.01 Å and in none at 6.91 Å. The real crystal's pattern can be another.", "It isn't an altermagnet, since a translation takes one spin's atoms to the other's, which makes the two spins' bands the same at every k-point. None of the orders that were searched is one.", "The remaining notes are on the crystal's structure and ground state.", "The crystal's relaxation began in space group P-3m1 with 15 atoms in the primitive cell, and didn't keep that symmetry.", "The ground state's Fermi level lies about 0.1 eV below a gap of about 1.7 eV, with 2 holes between them for every 30 atoms.", "The crystal comes out as a metal with its U, which suits insulators: a U favours moments, and an order of charges or orbitals that would open a gap can be missed."]}}